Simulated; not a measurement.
{"formula": "Au6GaSi", "space_group": "P-1", "property": "optical response and colour of a metal", "method": {"name": "r²SCAN", "program": "dft", "known_error": "In our tests on 21 metals, its reflectance near 633 nm missed the measured one by 4 percentage points in the median, but by 19 to 28 in copper, TiN and AuAl₂, and in an earlier test by 38 in VN."}, "notes": ["The spectrum is that of independent particles, without local fields or spin–orbit coupling. The free electrons' damping isn't calculated, but taken as 0.1 eV. The transitions between bands are smeared by 0.1 eV, and their lifetimes, which would smooth peaks and dips, are left out.", "A reflectance is a flat surface's at normal incidence, and the colour is that of its mirror reflection in daylight. They and ε are means over polarisations. The film is free-standing and has that mean ε, and the sunlight is AM1.5G. The sphere is far smaller than the wavelength, and a value for a range is a mean over photon energy.", "r²SCAN puts the filled d bands of Au too high, so any transitions from them begin too low, in a true metal by some tenths of an eV.", "The lowest plasmon is taken as the first energy at which ε₁ rises through zero with an ε₂ under 2, or under 5 if that zero is sharp. The strongest peak of energy loss can lie far higher. Over 8 eV ε₁ often grazes zero, so the plasmon can be many eV wide, and another zero could have counted. Its energy hasn't been tested against measurement."], "values": {"unscreened_plasma_energy_of_free_electrons_eV": 6.1, "least_unscreened_plasma_energy_over_polarisations_eV": 5.77, "polarisation_of_plasmon_and_onset": "in the direction in which the crystal conducts best", "lowest_plasmon_eV": 10.79, "interband_onset_eV": null, "reflectance_percent": {"450 nm": 71, "550 nm": 76, "633 nm": 76, "650 nm": 76}, "permittivity_at_633_nm": {"ε1": -20, "ε2": 21}, "interband_ε2": {"0.5 eV": 106, "0.75 eV": 77, "1 eV": 59, "1.25 eV": 43, "1.5 eV": 32, "2 eV": 19, "3 eV": 6.9, "5 eV": 5.6}, "plasmonic_quality_−ε1/ε2_at_633_nm": 0.99, "colour_CIELAB": {"L*": 90, "a*": -1, "b*": 3, "C*": 3}, "sunlight_absorbed_by_an_opaque_piece_percent": 23, "daylight_through_a_10_nm_film_percent": 21, "width_of_hyperbolic_range_eV": 0.0, "absorption_of_a_small_sphere_in_water_um2_per_um3": {"400 to 700 nm": 15, "700 to 1350 nm": 2.5}, "mean_interband_ε2_from_800_to_2500_nm": 60}, "structure": {"cell": {"a": 5.382, "b": 5.732, "c": 5.868, "alpha": 60.86, "beta": 71.24, "gamma": 70.47}, "sites": [["Au", "2i", 0.0091, 0.7437, 0.5001], ["Au", "2i", 0.2622, 0.5312, 0.9408], ["Au", "2i", 0.4899, 0.0161, 0.7424], ["Ga", "1a", 0, 0, 0], ["Si", "1h", 0.5, 0.5, 0.5]], "relaxed_in": "r²SCAN", "starting_structure": "a calculated one from the Alexandria database"}, "ground_state": {"method": "r²SCAN", "program": "dft", "energy_above_hull_meV_per_atom": 102, "magnetic_order": "none"}, "notes_on_the_results": {"notes": ["The free electrons' plasma energy is 6.10 eV (6.6 at 52° from c, 5.9 at 60° from b and 5.8 at 33° from b). The plasmon is given for light polarised in the direction in which the crystal conducts best. With the transitions between bands, the lowest plasmon lies at 10.79 eV, where that polarisation's ε₁ rises through zero and ε₂, with the free electrons' part, is 1.8.", "For light polarised in the direction in which the crystal conducts best, the ε₂ of the transitions between bands is already over 1 at 0.3 eV, the lowest energy that is looked at, so no onset is given. A clear window, in which it stays under 1 just above the plasmon, is looked for only where the plasmon lies under 5 eV.", "At 633 nm, depending on the polarisation, the reflectance runs from 74 to 78%, a contrast of 4 points.", "The absorption of a small sphere of it in water has no strong, clear peak between 0.5 and 5 eV, but rises to 83 μm² per μm³ by 5 eV. The sphere's plasmon needs ε₁ near −3.5 and a small ε₂."]}, "run_times": {"this_property": ["r²SCAN single point with independent-particle optics (8 atoms, 448 k-points, 111 bands, k·p interpolation between the k-points): 60 s on 16 vCPUs (Intel Xeon)."]}}